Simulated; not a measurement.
{"formula": "CuMg3O4", "space_group": "Pm-3m", "property": "effective masses", "method": {"name": "HSE06 without spin–orbit coupling or phonons, as the bare bands' conductivity masses, averaged over each edge's carriers at 300 K", "program": "dft"}, "notes": ["Holes at 300 K, from the DFT code's levels in HSE06, without spin–orbit coupling, which isn't set up here for magnets. The sums are on a k-mesh of 4,704 points, which is filled where there are carriers. HSE06's levels were found at 41 distinct points, and give a gap of 0.63 eV.", "The remaining notes are on the crystal's structure and ground state.", "Without a U, r²SCAN can turn an insulating oxide or halide with moments into a metal.", "r²SCAN can give a metal moments that are too large, or that the real one lacks, and can choose the wrong order."], "caution": "Some of these results are doubtful; see the notes after them.", "structure": {"cell": {"a": 4.199}, "sites": [["Cu", "1a", 0, 0, 0], ["Mg", "3c", 0, 0.5, 0.5], ["O", "1b", 0.5, 0.5, 0.5], ["O", "3d", 0.5, 0, 0]], "relaxed_in": "r²SCAN", "starting_structure": "a calculated one from the Materials Project"}, "values": {"electron_mass_mₑ": 1.1, "electron_density_of_states_mass_mₑ": 1.3, "effective_density_of_conduction_states_at_300_K_per_cm3": 3.8e+19, "hole_mass_mₑ": 0.76, "hole_density_of_states_mass_mₑ": 1.9, "effective_density_of_valence_states_at_300_K_per_cm3": 6.5e+19}, "ground_state": {"method": "r²SCAN", "program": "dft", "energy_above_hull_meV_per_atom": 30, "magnetic_order": "antiferromagnetic"}, "notes_on_the_results": {"notes": ["Electrons at 300 K, from the DFT code's levels in HSE06, without spin–orbit coupling, which isn't set up here for magnets. The sums are on a k-mesh of 2,904 points, which is filled where there are carriers. HSE06's levels were found at 39 distinct points, and give a gap of 0.63 eV.", "Over all their valleys, the conductivity mass is 1.13 mₑ in all directions. The density-of-states mass is 1.32 mₑ, and so the complexity factor is 1.3, which is that mass over the conductivity mass's harmonic mean in all three directions, both unrounded, to the power 3/2. Among the calculated states within 0.1 eV of the edge, the next band of its spin lies at least 2.69 eV higher at the same wavevector.", "The magnetic cell is twice as large as the crystal's primitive cell. That folds the bands, so the next band can be the same one, brought from another wavevector.", "In these bands the largest site moment is 0.75 μB, against r²SCAN's 0.39 μB. The masses are averaged over any magnetic domains, with the moments held in their order, which a real crystal may have lost at 300 K.", "Over all their valleys, the conductivity mass is 0.76 mₑ in all directions. The density-of-states mass is 1.89 mₑ, and so the complexity factor is 3.9, which is that mass over the conductivity mass's harmonic mean in all three directions, both unrounded, to the power 3/2. Among the calculated states within 0.1 eV of the edge, the next band of its spin lies at least 0.52 eV lower at the same wavevector."], "on_the_method": {"known_error": "We have no test on magnets or on so narrow a gap, and in our tests on 15 crystals without moments and with gaps over 1 eV, HSE06's electron masses were typically 10% from the measured ones, while holes' are less sure."}}, "run_times": {"this_property": ["HSE06 single point with band energies, 20 runs (16 atoms, 128 k-points, spin-polarised): from 2.9 min (bands at 1 k-point) to 15 min (bands at 6 k-points) on 16 vCPUs, summing to 2.6 h.", "PBEsol+U single point (16 atoms, 16 k-points, spin-polarised): 4 s on 4 vCPUs (AMD EPYC).", "HSE06 single point (16 atoms, 128 k-points, spin-polarised): 4.9 min on 16 vCPUs (Intel Xeon).", "Together these used 43 vCPU-hours."]}}